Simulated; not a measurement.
{"material": "amorphous SiO₂/largely crystalline HfO₂ with an oxide layer of 50% Nd and 50% P", "family": "dipole layers between amorphous silica and largely crystalline hafnia", "design": {"dopant": "Nd", "codopant": "P", "share": 50}, "added_cations_1e14_per_cm2": {"Nd": 3.63, "P": 3.63}, "method": "Learned potentials made this structure. NEP89 quenched the two films, and PET-MAD relaxed them, and then, with every mass set to 25 u, melted the middle of the stack at 5000 K, held it at 3200 K for 4.5 ps, cooled it to 1400 K in 9 ps and then to 100 K, and relaxed it. r²SCAN in our DFT code at 500 eV (PAW, Γ point, dipole correction) then relaxed it for up to 12 steps, towards 0.12 eV/Å. Atoms tagged 0 stayed where the potentials put them, and those tagged 2 moved as one body. The undoped stacks' and crystalline oxides' values were calculated beforehand in our DFT code, with the same PAW files. A threshold shift is the vacuum step of a blank, which is the same stack with a layer of HfO₂, less this stack's. The learned potential is poor for open 4f shells, so it melted La in place of Nd, and only the DFT relaxation tells the two apart. There Nd is trivalent, with its 4f electrons held in the core, so their levels are left out of the gap. In trials with P alone, no chain of bonds joined the silica to the hafnia in 3 of 16 cells. The shift of such a cell is that of two separate faces with the oxide between them, and not of a bonded gate stack.", "check_against_measurements": "This method missed its check: for six elements, differences between mean shifts were 0.32 V off, where 0.25 was allowed and predicting no change gives 0.44. That supports a large change's direction, and not its size. The other quantities are unchecked. No measured shift was compared for Nd. No measured shift was compared for P.", "limits": "There is no silicon channel, gate metal or fixed charge, and the layer was put at the interface by hand. The potentials have no explicit long-range electrostatics. PET-MAD's energies favour large dipoles more than r²SCAN's do, so it probably exaggerates differences between layers. The slab's free faces can set its gap. The melt's height is fixed by an assumed volume for each oxide, which the added thickness mostly repeats.", "note": "This is one small glass. Its step scatters from glass to glass by 0.6 to 1.2 V, depending on the layer, so only the mean of many is a prediction. A state's shares are as our DFT code divides it among the atoms, and another division would give other shares.", "caution": "Some of these results are doubtful; see the notes after them.", "zero_of_the_shifts": "The blank only adds HfO₂ to HfO₂, which should shift nothing, yet its vacuum step lies 0.26 ± 0.05 V from that of the stack with no layer, for an unknown cause. So the zero of these shifts is unsure by about that much, and those from the blank were mostly more negative than the measured ones.", "threshold_shift_of_all_cells_V": {"mean": -0.519, "standard_error": 0.081, "cells": 128, "mean_from_the_stack_with_no_layer": -0.254}, "r2SCAN": {"vacuum_step_hafnia_less_silica_eV": -1.477, "slab_gap_eV": 4.246, "highest_filled_state_shares": {"O": 0.94, "Si": 0.0, "Hf": 0.06, "Nd": 0.0, "P": 0.0}, "lowest_empty_state_shares": {"O": 0.4, "Si": 0.0, "Hf": 0.55, "Nd": 0.04, "P": 0.0}, "threshold_shift_V": 0.139, "largest_force_left_eV_per_angstrom": 0.11, "dopants": {"Nd": {"effective_coordination_number": 5.14, "oxygen_bond_angstrom": 2.37, "share_of_its_oxygens_on_Si": 0.14, "share_of_its_oxygens_on_Hf": 0.52}, "P": {"effective_coordination_number": 3.91, "oxygen_bond_angstrom": 1.543, "share_of_its_oxygens_on_Si": 0.12, "share_of_its_oxygens_on_Hf": 0.38}}, "Si_O_Si_bridges": 45, "oxygens_on_one_Si": 6, "O_O_bonds": 0}, "structure_from_the_learned_potentials": {"cell_angstrom": [10.5, 10.5, 30.0], "elements": "O Si O O O O Si O O O Si O O O Si O O Si O Si O Si O O O Si O Si Si O Si Si O O O O Si O O O O O Si O O O O O Si Si Si Si O O O O O O O O Si O O Si Si Si O O Si O Si O Hf O O O Hf Hf Hf O O O Hf Hf O O O Hf Hf O O Hf O O O O Hf O O Hf Hf Hf O O O O O O Hf O Hf O O O O O Hf O Hf Hf O Hf O Hf O O O O O O Hf O Hf O O O O O Hf Hf O O O O Nd O O P O O P O Nd O O O O O O O P Nd O O Nd O P O", "tags": "101011110110010110111010100010111101110000100001001010100100000101101100222222211122122112121111122112221122211121212121212121212211221212111211111111111111111111111111", "positions_angstrom": [[6.555, 2.019, 13.26], [9.276, 6.598, 8.758], [1.275, 10.123, 10.123], [2.996, 5.014, 5.041], [7.946, 2.931, 10.643], [8.662, 7.847, 12.279], [8.877, 3.712, 11.749], [10.321, 10.08, 12.335], [1.563, 6.036, 6.772], [8.565, 6.337, 10.169], [0.148, 0.452, 10.938], [9.256, 2.443, 7.326], [2.486, 1.594, 8.766], [9.743, 8.833, 14.464], [8.118, 1.306, 7.215], [9.236, 0.582, 10.194], [3.762, 6.173, 11.609], [5.619, 5.34, 8.312], [3.484, 0.674, 11.106], [2.723, 0.299, 9.748], [5.357, 3.716, 14.839], [3.418, 9.474, 7.295], [3.945, 2.127, 13.208], [8.483, 7.932, 8.24], [5.177, 10.314, 12.951], [4.455, 5.193, 5.744], [5.246, 6.572, 5.382], [1.819, 4.564, 6.109], [6.594, 0.513, 12.655], [4.248, 5.209, 7.402], [3.762, 0.586, 12.697], [0.842, 3.433, 10.225], [2.38, 4.851, 13.48], [10.147, 4.263, 10.901], [0.328, 7.123, 8.705], [6.368, 6.678, 11.735], [9.062, 9.201, 13.047], [2.178, 4.239, 10.746], [0.644, 3.569, 8.613], [4.739, 2.2, 7.458], [10.146, 8.079, 6.331], [4.772, 8.794, 6.72], [7.988, 6.517, 11.656], [6.522, 4.073, 7.793], [7.016, 1.912, 6.181], [3.622, 9.763, 8.898], [6.17, 6.789, 7.84], [6.773, 0.589, 11.056], [5.922, 2.996, 6.702], [5.887, 7.631, 6.467], [7.821, 1.394, 10.142], [8.675, 8.676, 6.814], [2.643, 10.28, 13.49], [8.685, 10.321, 6.863], [0.803, 1.957, 10.944], [0.257, 4.085, 6.006], [2.465, 3.141, 6.63], [8.24, 5.083, 12.382], [2.119, 8.528, 7.148], [7.323, 1.287, 8.63], [10.026, 3.853, 7.459], [3.101, 0.407, 6.562], [5.366, 3.873, 5.442], [5.251, 5.554, 11.411], [0.922, 7.451, 7.211], [5.282, 3.043, 13.403], [5.347, 4.189, 12.256], [9.201, 5.213, 7.86], [2.411, 5.357, 11.876], [5.389, 5.178, 9.862], [3.167, 1.871, 7.31], [7.318, 8.254, 5.977], [9.752, 2.469, 23.429], [8.397, 9.472, 24.89], [3.146, 5.968, 24.899], [8.396, 5.968, 24.891], [9.764, 5.967, 23.422], [7.095, 4.216, 24.528], [9.764, 9.47, 23.421], [9.574, 6.037, 21.269], [4.851, 7.169, 15.762], [9.092, 9.52, 21.188], [1.85, 7.718, 24.529], [7.101, 7.719, 24.521], [6.022, 6.391, 17.746], [8.338, 0.732, 22.939], [5.947, 2.47, 24.957], [0.321, 2.567, 19.453], [8.303, 7.666, 20.813], [3.088, 4.211, 22.948], [9.607, 4.332, 19.326], [1.842, 0.72, 24.536], [6.343, 1.905, 17.878], [4.235, 9.394, 21.241], [6.565, 8.033, 19.918], [7.092, 5.938, 21.132], [5.175, 9.473, 19.447], [0.694, 2.469, 24.959], [5.617, 4.216, 23.144], [5.548, 2.357, 19.841], [2.976, 4.243, 20.839], [4.512, 5.969, 23.427], [0.368, 4.216, 23.146], [5.956, 5.974, 24.949], [1.17, 9.105, 16.411], [9.6, 2.431, 21.195], [3.1, 7.721, 22.945], [5.616, 0.723, 23.145], [4.5, 2.47, 23.436], [7.352, 7.814, 16.197], [2.549, 0.649, 20.757], [4.279, 5.917, 21.3], [5.957, 9.467, 24.951], [6.576, 0.324, 20.007], [5.627, 7.72, 23.133], [4.33, 4.124, 19.282], [7.095, 0.721, 24.528], [7.045, 2.519, 21.163], [4.511, 9.47, 23.429], [1.052, 9.834, 14.568], [3.138, 2.472, 24.917], [2.693, 7.77, 20.814], [8.339, 4.21, 22.94], [8.18, 4.234, 20.768], [0.705, 5.972, 24.953], [1.716, 5.913, 21.004], [3.146, 9.472, 24.901], [4.242, 2.525, 21.345], [0.368, 0.723, 23.145], [3.087, 0.732, 22.95], [5.622, 6.068, 19.791], [4.079, 7.611, 19.275], [1.843, 4.216, 24.535], [8.388, 2.47, 24.908], [1.718, 2.621, 20.936], [0.379, 7.719, 23.136], [8.213, 2.815, 16.641], [8.352, 7.721, 22.935], [8.28, 0.843, 20.862], [0.26, 6.077, 19.521], [8.105, 0.267, 16.962], [0.704, 9.466, 24.952], [1.088, 0.809, 19.3], [9.262, 7.424, 19.034], [2.688, 7.479, 16.994], [1.823, 7.142, 14.641], [6.716, 4.228, 19.31], [1.615, 4.449, 17.449], [1.681, 9.421, 21.123], [0.075, 5.304, 14.431], [1.277, 5.98, 13.851], [8.743, 1.681, 18.872], [9.351, 8.774, 16.982], [1.526, 7.577, 19.055], [1.155, 6.396, 12.292], [9.296, 2.704, 12.895], [4.071, 0.768, 19.341], [2.97, 4.746, 16.84], [5.438, 8.91, 17.438], [1.698, 4.299, 19.038], [5.94, 7.622, 16.719], [9.927, 3.009, 14.993], [0.892, 3.152, 17.114], [7.801, 10.161, 13.29], [5.486, 4.162, 16.908], [0.368, 1.01, 15.034], [7.854, 1.644, 17.548], [0.741, 5.721, 17.325]]}, "structure_after_r2SCAN": {"cell_angstrom": [10.5, 10.5, 30.0], "elements": "O Si O O O O Si O O O Si O O O Si O O Si O Si O Si O O O Si O Si Si O Si Si O O O O Si O O O O O Si O O O O O Si Si Si Si O O O O O O O O Si O O Si Si Si O O Si O Si O Hf O O O Hf Hf Hf O O O Hf Hf O O O Hf Hf O O Hf O O O O Hf O O Hf Hf Hf O O O O O O Hf O Hf O O O O O Hf O Hf Hf O Hf O Hf O O O O O O Hf O Hf O O O O O Hf Hf O O O O Nd O O P O O P O Nd O O O O O O O P Nd O O Nd O P O", "tags": "101011110110010110111010100010111101110000100001001010100100000101101100222222211122122112121111122112221122211121212121212121212211221212111211111111111111111111111111", "positions_angstrom": [[6.523, 2.137, 13.292], [9.276, 6.598, 8.758], [1.272, 10.168, 10.148], [2.996, 5.014, 5.041], [7.953, 2.996, 10.634], [8.651, 7.933, 12.273], [8.869, 3.784, 11.755], [10.304, 10.166, 12.355], [1.563, 6.036, 6.772], [8.569, 6.38, 10.172], [0.145, 0.517, 10.944], [9.256, 2.443, 7.326], [2.486, 1.594, 8.766], [9.698, 8.958, 14.481], [8.118, 1.306, 7.215], [9.23, 0.644, 10.204], [3.761, 6.275, 11.51], [5.619, 5.34, 8.312], [3.495, 0.727, 11.099], [2.732, 0.31, 9.757], [5.306, 3.814, 14.914], [3.418, 9.474, 7.295], [3.924, 2.242, 13.195], [8.483, 7.932, 8.24], [5.158, 10.422, 12.981], [4.455, 5.193, 5.744], [5.246, 6.572, 5.382], [1.819, 4.564, 6.109], [6.569, 0.636, 12.681], [4.248, 5.209, 7.402], [3.753, 0.695, 12.699], [0.836, 3.488, 10.235], [2.478, 4.979, 13.464], [10.137, 4.325, 10.891], [0.328, 7.123, 8.705], [6.366, 6.763, 11.7], [9.024, 9.29, 13.052], [2.164, 4.308, 10.748], [0.644, 3.569, 8.613], [4.739, 2.2, 7.458], [10.146, 8.079, 6.331], [4.772, 8.794, 6.72], [7.982, 6.594, 11.651], [6.522, 4.073, 7.793], [7.016, 1.912, 6.181], [3.622, 9.763, 8.898], [6.17, 6.789, 7.84], [6.752, 0.694, 11.079], [5.922, 2.996, 6.702], [5.887, 7.631, 6.467], [7.812, 1.454, 10.147], [8.675, 8.676, 6.814], [2.61, 10.414, 13.483], [8.685, 10.321, 6.863], [0.806, 2.017, 10.965], [0.257, 4.085, 6.006], [2.465, 3.141, 6.63], [8.238, 5.164, 12.383], [2.119, 8.528, 7.148], [7.323, 1.287, 8.63], [10.026, 3.853, 7.459], [3.101, 0.407, 6.562], [5.366, 3.873, 5.442], [5.25, 5.631, 11.398], [0.922, 7.451, 7.211], [5.251, 3.162, 13.466], [5.323, 4.322, 12.324], [9.201, 5.213, 7.86], [2.431, 5.452, 11.848], [5.422, 5.174, 9.867], [3.167, 1.871, 7.31], [7.318, 8.254, 5.977], [9.78, 2.841, 23.401], [8.426, 9.845, 24.861], [3.175, 6.34, 24.871], [8.425, 6.34, 24.862], [9.793, 6.34, 23.394], [7.124, 4.588, 24.5], [9.793, 9.842, 23.392], [9.615, 6.427, 21.236], [4.783, 7.498, 15.801], [9.118, 9.89, 21.173], [1.878, 8.09, 24.501], [7.13, 8.091, 24.492], [6.052, 6.691, 17.698], [8.367, 1.105, 22.911], [5.976, 2.843, 24.929], [0.349, 2.922, 19.444], [8.347, 8.043, 20.774], [3.117, 4.583, 22.92], [9.637, 4.695, 19.312], [1.871, 1.093, 24.508], [6.388, 2.312, 17.829], [4.287, 9.743, 21.203], [6.604, 8.4, 19.895], [7.138, 6.314, 21.102], [5.212, 9.83, 19.396], [0.723, 2.841, 24.93], [5.646, 4.588, 23.116], [5.585, 2.705, 19.819], [3.003, 4.601, 20.801], [4.541, 6.341, 23.398], [0.397, 4.588, 23.118], [5.985, 6.346, 24.921], [1.108, 9.274, 16.372], [9.625, 2.79, 21.174], [3.129, 8.093, 22.916], [5.645, 1.095, 23.116], [4.529, 2.842, 23.407], [7.324, 8.082, 16.095], [2.596, 1.023, 20.721], [4.319, 6.271, 21.26], [5.986, 9.839, 24.922], [6.608, 0.692, 19.966], [5.656, 8.092, 23.104], [4.343, 4.441, 19.219], [7.124, 1.094, 24.5], [7.071, 2.882, 21.147], [4.54, 9.842, 23.4], [1.001, 9.999, 14.528], [3.167, 2.844, 24.889], [2.74, 8.128, 20.775], [8.368, 4.582, 22.912], [8.199, 4.597, 20.736], [0.734, 6.344, 24.925], [1.749, 6.256, 20.982], [3.174, 9.844, 24.872], [4.268, 2.883, 21.312], [0.397, 1.095, 23.117], [3.116, 1.104, 22.922], [5.668, 6.449, 19.765], [4.12, 7.961, 19.221], [1.872, 4.588, 24.507], [8.417, 2.843, 24.88], [1.738, 2.994, 20.932], [0.408, 8.092, 23.108], [8.327, 3.04, 16.555], [8.38, 8.093, 22.907], [8.302, 1.207, 20.838], [0.292, 6.442, 19.498], [8.094, 0.532, 17.048], [0.733, 9.838, 24.924], [1.154, 1.194, 19.259], [9.297, 7.802, 18.981], [2.639, 7.731, 16.959], [1.894, 7.257, 14.633], [6.733, 4.598, 19.296], [1.625, 4.782, 17.416], [1.738, 9.791, 21.074], [0.189, 5.38, 14.455], [1.366, 6.084, 13.854], [8.756, 2.056, 18.861], [9.282, 9.048, 16.917], [1.577, 7.905, 19.042], [1.182, 6.481, 12.297], [9.295, 2.801, 12.916], [4.108, 1.121, 19.304], [2.989, 5.077, 16.815], [5.534, 9.238, 17.419], [1.718, 4.631, 18.996], [5.937, 7.933, 16.684], [9.994, 3.175, 14.979], [0.903, 3.5, 17.051], [7.779, 10.266, 13.29], [5.409, 4.5, 16.947], [0.36, 1.163, 15.057], [7.888, 1.958, 17.527], [0.773, 6.067, 17.299]]}, "notes_on_the_results": {"known_limit": "Where our DFT code holds a lanthanide's 4f shell in the core, it uses pslibrary's PAW files with an added f projector. That projector was set by agreement with VASP, so a repeat in VASP isn't wholly independent. "}, "run_times": ["melt and quench of 2 cells with the learned potential PET-MAD, 64 runs (168 atoms): 2,090 to 5,038 s each on 4 vCPUs (AMD EPYC, Intel Xeon).", "r²SCAN relaxation in our DFT code, 128 runs (168 atoms): 156 to 801 s each on 16 vCPUs (AMD EPYC, Intel Xeon).", "HSE06 single point in our DFT code, 4 runs (168 atoms): 459 to 855 s each on 16 vCPUs (AMD EPYC, Intel Xeon)."]}